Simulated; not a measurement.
{"formula": "Y3RhIr2Ga2Sn", "space_group": "Amm2", "property": "relaxed structure and formation energy", "method": {"name": "r²SCAN", "program": "our DFT code", "known_error": "On alloys and other crystals with few anions or none in our tests, it missed measured formation enthalpies by 0.05 eV per atom and volumes by 1.5% on average. Its competing phases and elements may have used any of our builds. Put on one zero, their energies agreed within 0.13 meV per atom in nine of ten, but about one magnetic run in fifty ended in another state."}, "notes": ["A learned potential took the relaxation's first steps, and DFT finished it. No distortion of lower symmetry was looked for, except any that an order of spins or orbitals brings, so the crystal may be unstable against one.", "The values with spin–orbit coupling rest on a further run, with no atom moved. All the others leave it out. In our tests on six compounds, our DFT code and VASP differed by 0.01 eV per atom on average in the coupling's effect on the formation energy.", "The hull is built from a list of measured and predicted phases of these elements, in the same method. Most of those were relaxed by a learned potential and then loosely by DFT, which in a few left the potential's cell as it was.", "In our tests the cohesive energies of 22 transition metals missed by 0.4 eV per atom on average, and a compound carries its elements' errors in proportion.", "The states at the Fermi level are averaged over about 0.1 eV.", "A label such as Y1 counts that element's sites, in the structure's order.", "Our list of phases has no other structure of this formula, so none was compared.", "r²SCAN puts grey tin, the reference for Sn, about 0.1 eV per atom too far below white tin, the metal (against the real difference in Mehl et al., arXiv:2010.07168). So a metal's formation energy can be about 0.1 eV too high for each Sn atom, as our fit to measured intermetallics also finds, with a wide scatter. That changes its energy above the hull only where elemental Sn is a competing phase."], "structure": {"cell": {"a": 3.887, "b": 12.524, "c": 7.273}, "sites": [["Y", "2a", 0, 0, 0], ["Y", "4d", 0, 0.2089, 0.3938], ["Rh", "2a", 0, 0, 0.6106], ["Ir", "4e", 0.5, 0.1678, 0.0974], ["Ga", "4e", 0.5, 0.127, 0.7251], ["Sn", "2b", 0.5, 0, 0.3526]], "relaxed_in": "r²SCAN", "before_relaxation": {"source": "a calculated one from the Open Quantum Materials Database", "space_group": "Amm2", "cell": {"a": 3.884, "b": 12.664, "c": 7.338}, "sites": [["Y", "2a", 0, 0, 0], ["Y", "4d", 0, 0.208, 0.3963], ["Rh", "2a", 0, 0, 0.6104], ["Ir", "4e", 0.5, 0.1688, 0.0983], ["Ga", "4e", 0.5, 0.1276, 0.7283], ["Sn", "2b", 0.5, 0, 0.3501]]}}, "values": {"formation_energy_eV_per_atom": -0.905, "energy_above_hull_meV_per_atom": 41, "cohesive_energy_eV_per_atom": 5.46, "band_gap_eV": 0.0, "states_at_fermi_level_per_eV_per_atom": 0.55, "unenhanced_sommerfeld_coefficient_mJ_per_K2_per_mol_of_atoms": 1.29, "density_g_per_cm3": 9.49, "volume_Å3_per_atom": 19.67, "magnetic_order": "none", "formation_energy_with_spin_orbit_eV_per_atom": -0.893, "band_gap_with_spin_orbit_eV": 0.0, "states_at_fermi_level_with_spin_orbit_per_eV_per_atom": 0.57, "dimensions_of_bonding": 3, "is_polar": true, "nearest_neighbours_Å": {"Rh–Ga": 2.65, "Rh–Sn": 2.7, "Ir–Ga": 2.73, "Y–Rh": 2.83, "Y–Ir": 2.89}, "neighbours": {"Y1": "1 Rh at 2.83 Å, 4 Ir at 2.95 Å, 4 Ga at 3.21 Å and 2 Sn at 3.22 Å", "Y2": "4 Ir (2 at 2.89 and 2 at 2.95 Å), 1 Rh at 3.05 Å, 4 Ga (2 at 3.08 and 2 at 3.26 Å) and 2 Sn at 3.27 Å", "Rh": "4 Ga at 2.65 Å, 2 Sn at 2.70 Å and 3 Y (1 at 2.83 and 2 at 3.05 Å)", "Ir": "2 Ga at 2.73 and 2.76 Å, 1 Sn at 2.80 Å and 6 Y (2 at 2.89 and 4 at 2.95 Å)", "Ga": "2 Rh at 2.65 Å, 2 Ir at 2.73 and 2.76 Å, 6 Y (2 at 3.08, 2 at 3.21 and 2 at 3.26 Å), 1 Sn at 3.14 Å and 1 Ga at 3.18 Å", "Sn": "2 Rh at 2.70 Å, 2 Ir at 2.80 Å, 2 Ga at 3.14 Å and 6 Y (2 at 3.22 and 4 at 3.27 Å)"}, "shortest_distances_of_other_pairs_Å": {"Y–Y": 3.73, "Rh–Rh": 3.89, "Ir–Ir": 3.89, "Sn–Sn": 3.89}, "lowest_mixture_of_other_formulas": [{"formula": "YIrGa", "space_group": "Pnma", "share_of_atoms": 0.667, "formation_energy_eV_per_atom": -0.944, "structure_is_from": "the Materials Project"}, {"formula": "YRhSn", "space_group": "P-62m", "share_of_atoms": 0.333, "formation_energy_eV_per_atom": -0.951, "structure_is_from": "the Materials Project"}], "energy_above_that_mixture_meV_per_atom": 41}, "notes_on_the_results": {"notes": ["The formation energy is relative to hcp Y (ferromagnetic in r²SCAN, unlike the real metal; the moments lower that metal by about 40 meV per Y atom), fcc Rh, fcc Ir, α-Ga and grey Sn.", "No lower state came from starting with parallel spins."]}, "run_times": {"relaxation_and_ground_state": ["The learned potential PET-MAD, first guess at the structure, which DFT may not use (9 atoms): 20 s on 4 vCPUs (AMD EPYC).", "Our DFT code, r²SCAN single point, 5 runs (9 atoms): from 10 s (180 k-points, light settings) to 26 s (180 k-points, spin-polarised, light settings) on 4 vCPUs (AMD EPYC), summing to 97 s.", "Our DFT code, r²SCAN relaxation, 2 runs (9 atoms): 17 s (224 k-points, 7 steps) and 22 s (528 k-points, 5 steps) on 16 vCPUs (AMD EPYC).", "Our DFT code, r²SCAN single point with band energies (9 atoms, 240 k-points, bands at 226 k-points): 17 s on 16 vCPUs (AMD EPYC).", "Our DFT code, r²SCAN single point with density of states (9 atoms, 128 k-points, 1,024-point k-mesh for the density of states): 15 s on 16 vCPUs (AMD EPYC).", "Our DFT code, r²SCAN+SOC single point with density of states (9 atoms, 128 k-points, 1,024-point k-mesh for the density of states): 24 s on 16 vCPUs (AMD EPYC).", "Together these used 33 vCPU-minutes."]}}